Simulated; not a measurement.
{"formula": "C14H14Cl2Sn", "space_group": "C2/c", "property": "spin–orbit splittings at the band edges", "method": {"name": "r²SCAN with spin–orbit coupling", "program": "dft", "known_error": "In our tests on 11 semiconductors with no atom heavier than tellurium, r²SCAN's split-off energies were typically 5% under the measured ones (in Carrier and Wei, arXiv:cond-mat/0403409), while its gaps are usually too narrow, and its spin splittings have had only one test against measurement (Sakano et al., arXiv:1205.3005)."}, "notes": ["The bands, and so the gap, were made self-consistent with spin–orbit coupling, with no atom moved.", "The crystal has an inversion, which with time reversal keeps every level twofold, so no band's spins are split.", "Coordinates of k are in the reciprocal axes of the conventional cell.", "The remaining notes are on the crystal's structure and ground state.", "In a crystal of molecules, the gap in r²SCAN+rVV10 was typically 35 to 45% narrower than by G₀W₀ in our tests."], "structure": {"cell": {"a": 23.567, "b": 4.702, "c": 11.995, "beta": 92.78}, "sites": [["Sn", "4e", 0, 0.0219, 0.25], ["C", "8f", 0.08, 0.1805, 0.3216], ["C", "8f", 0.1216, 0.0487, 0.848], ["C", "8f", 0.1252, 0.1747, 0.9538], ["C", "8f", 0.1593, 0.1389, 0.7687], ["C", "8f", 0.1659, 0.3808, 0.9802], ["C", "8f", 0.1998, 0.3462, 0.7949], ["C", "8f", 0.2034, 0.4668, 0.9009], ["H", "8f", 0.0676, 0.2963, 0.3952], ["H", "8f", 0.0945, 0.3314, 0.2601], ["H", "8f", 0.0958, 0.1077, 0.0155], ["H", "8f", 0.1572, 0.0426, 0.6862], ["H", "8f", 0.1679, 0.4753, 0.0629], ["H", "8f", 0.229, 0.4131, 0.733], ["H", "8f", 0.2352, 0.3721, 0.4211], ["Cl", "8f", 0.0287, 0.3136, 0.6128]], "relaxed_in": "r²SCAN+rVV10", "starting_structure": "a measured one from the Crystallography Open Database"}, "values": {"r²SCAN_gap_without_the_coupling_eV": 3.1, "r²SCAN_gap_with_the_coupling_eV": 3.1, "valence_top_at": "near k = (0, 0.5, 0)", "conduction_bottom_at": "zone-boundary point k = (1, 0, 0)", "valence_spin_splitting_meV": 0, "valence_spin_splitting_coefficient_α_eV_Å": 0, "conduction_spin_splitting_meV": 0, "conduction_spin_splitting_coefficient_α_eV_Å": 0}, "ground_state": {"method": "r²SCAN+rVV10", "program": "dft", "energy_above_hull_meV_per_atom": 138, "magnetic_order": "none"}, "notes_on_the_results": {"notes": ["Without the coupling, neither edge is a threefold level that lies clear of the other bands, so no split-off energy is given."]}, "run_times": {"this_property": ["r²SCAN single point, 2 runs (62 atoms): 9 s (80 k-points) and 12 s (25 k-points) on 16 vCPUs.", "r²SCAN single point with band energies, 3 runs (62 atoms, 25 k-points): from 19 s (bands at 29 k-points) to 32 s (bands at 20 k-points) on 16 vCPUs (Intel Xeon), summing to 81 s.", "r²SCAN+SOC single point with band energies (62 atoms, 25 k-points, with a search for the band edges over many further k-points): 36 s on 16 vCPUs (Intel Xeon).", "Together these used 37 vCPU-minutes."]}}